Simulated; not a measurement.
{"film": "amorphous In–Zn oxide (In:Zn = 2:1)", "defect": "an oxygen vacancy", "method": "Plane-wave PAW DFT in VASP 6.6.1, with the potentials In_d, Ga_d_GW, Zn, O and H, at 450 eV, in a periodic amorphous cell of about 72 metal atoms, made self-consistent at the one k-point (¼, ¼, ¼). Each run begins with a rough one in PBEsol, which in a charged cell gives a BRMIX warning, as it starts from neutral atoms. Every run is a single point at a structure that r²SCAN relaxed in our DFT code, in a cell that a learned potential had quenched. A defect's structure is a minimum from a search about one site. It needn't be the lowest there, nor its charge the stable one. The cell has one defect for about 100 O, and a uniform background cancels any charge. Its O are matched to the perfect film's by the least movement, which also names any vacant site, and a distance from the defect is from the nearest of that site and its H. The O K edge is the absorption of X-rays by one O's 1s electron, in the dipole approximation, as the mean of three polarisations. The cell is made self-consistent, without spin, with a whole 1s electron or half of one taken from that O and from the cell, in the meta-GGA r²SCAN or LAK. With that density held, the empty levels are found at four special k-points. A line's energy is its level, plus the cost in total energy of the whole hole in the same functional, plus one constant for each method, which puts crystalline ZnO's highest peak at 537.6 eV, the median of seven published spectra, which span 1.1 eV. Lines are Gaussians, 1 eV wide at half height, and there are no vibrations or excitations of a second electron. Everything is for 528 to 548 eV. The edge is where the cross-section first reaches 0.25 Mb, the mean energy is weighted by it, and a peak is a maximum that stands out by 3% of the highest. An initial-state shift is the depth of r²SCAN's 1s level with no hole, less the mean in the perfect cell. For that, the levels of the half of the atoms that lie furthest from the defect are aligned with the perfect cell's. The O is the hydroxyl's, or at a vacancy the one within 4 Å whose level the vacancy changes most, up or down. It's compared with the O at the same site of the perfect film. A film's spectrum would be the mean over all its O. In, Ga and Zn count as bonded to O within 2.65, 2.35 and 2.5 Å, and to H within 2.45, 2.2 and 2.25, and H to O within 1.3.", "film's_making": "The film is modelled by 8 cubic, periodic and stoichiometric cells of 168 atoms, with no surface and no hydrogen of their own. A learned potential cooled each from a melt, at 30 K/ps from 1,900 to 700 K, at no pressure. Most compositions were cooled more slowly, but those like this one then tend to crystallise. r²SCAN relaxed the cells to zero pressure, though a cube keeps a shear stress of about 1 GPa, and aged them: it put a vacancy (neutral, and +2) or a proton at each O, or a hydride beside each metal atom, relaxed, undid that and relaxed again, and kept any form that was over 0.04 eV lower with no O–O or metal–metal bond. A wider search can still find lower ones. A sputtered or ALD film isn't made so, and its structure may differ.", "known_errors": "At three sites in r²SCAN with a whole hole, a 3×3×3 mesh in place of the four k-points changed the cross-section by 1% on average, and moved the edge and peaks by at most 0.1 eV, though a faint peak can come or go. No larger cell was tried, and no second code has repeated a spectrum.", "lab_check": "Six measured peaks of crystalline β-Ga₂O₃, In₂O₃ and Mg(OH)₂ were compared with our nearest ones. On the scale that we had fixed beforehand, from the highest peaks of ZnO and MgO, r²SCAN's with a whole hole were 1.0 eV off on average, or 30% of the peaks' spacing, which misses our bar of 15%. That matched different peaks of MgO, so after seeing the spectra we set the scale here on ZnO alone. On it the miss is 0.5 eV (15%) with a whole hole in either functional, which is no fresh test. Half a hole does as well on the oxides, but gives no separate first peak in the hydroxide. The heights weren't checked, and we found no measured spectrum of a film like these or of a defect.", "series": "O K edges: oxygen vacancies in amorphous In–Zn oxide (In:Zn = 2:1)", "cell": {"name": "cell 8, site 113", "atoms_with_no_defect": "In48 Zn24 O96", "side_Å": 13.08, "film's_density_g/cm³": 6.48}, "charge": "0", "metals_about_the_vacant_site_in_the_perfect_film": "In3Zn", "atoms_within_4_Å_of_the_defect_or_described_below,_by_their_numbers_in_this_cell,_xyz_in_Å": "the vacant site: 0.00 0.00 0.00; In 26: 1.15 -0.96 0.53; In 15: -2.00 -0.19 0.67; In 40: 0.69 1.94 1.16; O 87: -1.35 1.65 1.53; Zn 51: -0.87 1.98 -1.59; O 104: 2.53 1.00 0.31; O 137: 0.98 0.41 2.57; O 130: -2.33 0.71 -1.37; O 131: 0.69 2.75 -0.81; O 121: 0.07 -1.42 -2.76; O 72: -2.35 -2.06 -0.41; O 88: -1.83 -1.27 2.44; O 80: 2.62 -2.28 -0.07; O 166: 0.79 -2.61 2.24; In 21: -1.13 -2.91 -1.91; In 1: -0.42 -0.62 3.72; O 129: -0.47 1.62 -3.50", "about_this_form": ["In r²SCAN this form's highest filled level lies over the conduction edge or within 0.3 eV of it, so in a larger cell the band may take its electrons."], "O": "atom 87", "is": "the most changed O within 4 Å", "neighbours_(and_how_many_O_each_metal_has)": "In at 2.07 Å (5 O), In at 2.10 Å (5 O), In at 2.13 Å (5 O)", "from_the_defect_Å": 2.63, "in_the_perfect_film": "In at 2.08 Å (5 O), In at 2.12 Å (6 O), In at 2.18 Å (6 O)", "moved_from_there_Å": 0.3, "initial-state_shift_in_r²SCAN_eV": 0.03, "of_which_the_change_from_the_perfect_film_eV": 0.33, "absorption_in_the_perfect_film": {"cross-section_in_Mb_at_every_0.5_eV_from_528_eV": {"r²SCAN, whole hole": "0.00 0.00 0.00 0.01 0.03 0.08 0.18 0.32 0.48 0.71 0.92 0.96 0.85 0.73 0.71 0.71 0.64 0.63 0.64 0.64 0.67 0.66 0.61 0.60 0.62 0.56 0.43 0.35 0.32 0.32 0.33 0.34 0.33 0.31 0.30 0.30 0.32 0.35 0.36 0.36 0.34", "r²SCAN, half a hole": "0.00 0.00 0.01 0.03 0.07 0.15 0.24 0.33 0.49 0.71 0.88 0.95 0.94 0.90 0.87 0.80 0.78 0.75 0.74 0.80 0.82 0.79 0.76 0.81 0.83 0.69 0.54 0.46 0.43 0.43 0.43 0.40 0.37 0.34 0.33 0.35 0.37 0.39 0.39 0.38 0.39", "LAK, whole hole": "0.00 0.00 0.00 0.01 0.03 0.08 0.18 0.31 0.47 0.68 0.89 0.96 0.87 0.76 0.73 0.71 0.63 0.61 0.59 0.59 0.63 0.63 0.60 0.57 0.57 0.53 0.42 0.35 0.33 0.32 0.34 0.34 0.32 0.31 0.30 0.31 0.32 0.35 0.36 0.35 0.33"}, "peaks_in_eV_(and_Mb)": {"r²SCAN, whole hole": "533.3 (0.97), 538.1 (0.68)", "r²SCAN, half a hole": "533.6 (0.96), 538.0 (0.82), 539.8 (0.84)", "LAK, whole hole": "533.4 (0.96), 538.2 (0.64)"}, "edge_eV": {"r²SCAN, whole hole": 531.27, "r²SCAN, half a hole": 531.05, "LAK, whole hole": 531.27}, "mean_energy_eV": {"r²SCAN, whole hole": 538.15, "r²SCAN, half a hole": 538.24, "LAK, whole hole": 538.15}}, "absorption_with_the_defect": {"cross-section_in_Mb_at_every_0.5_eV_from_528_eV": {"r²SCAN, whole hole": "0.00 0.00 0.00 0.01 0.04 0.11 0.19 0.31 0.57 0.91 0.99 0.80 0.64 0.62 0.64 0.63 0.60 0.64 0.69 0.64 0.60 0.61 0.60 0.62 0.63 0.60 0.49 0.37 0.32 0.29 0.29 0.31 0.33 0.33 0.32 0.32 0.36 0.40 0.42 0.40 0.37", "r²SCAN, half a hole": "0.00 0.00 0.01 0.04 0.10 0.17 0.25 0.39 0.66 0.93 0.99 0.83 0.73 0.77 0.76 0.70 0.73 0.80 0.79 0.78 0.76 0.73 0.74 0.78 0.81 0.73 0.57 0.46 0.39 0.36 0.38 0.39 0.39 0.36 0.34 0.37 0.41 0.44 0.45 0.43 0.40", "LAK, whole hole": "0.00 0.00 0.00 0.01 0.05 0.12 0.20 0.31 0.56 0.89 0.95 0.79 0.66 0.64 0.64 0.61 0.58 0.63 0.65 0.60 0.57 0.58 0.58 0.59 0.59 0.57 0.47 0.37 0.32 0.29 0.29 0.31 0.33 0.33 0.32 0.32 0.36 0.40 0.41 0.38 0.36"}, "peaks_in_eV_(and_Mb)": {"r²SCAN, whole hole": "532.8 (1.00), 536.9 (0.69), 547.0 (0.42)", "r²SCAN, half a hole": "532.8 (1.01), 534.7 (0.78), 536.6 (0.80), 539.9 (0.81), 543.8 (0.40), 546.7 (0.45)", "LAK, whole hole": "532.8 (0.97), 536.9 (0.65), 546.9 (0.41)"}, "edge_eV": {"r²SCAN, whole hole": 531.28, "r²SCAN, half a hole": 531.02, "LAK, whole hole": 531.27}, "mean_energy_eV": {"r²SCAN, whole hole": 538.27, "r²SCAN, half a hole": 538.26, "LAK, whole hole": 538.26}}, "change_from_the_perfect_film_eV": {"edge": {"r²SCAN, whole hole": 0.01, "r²SCAN, half a hole": -0.03, "LAK, whole hole": 0.0}, "mean energy": {"r²SCAN, whole hole": 0.12, "r²SCAN, half a hole": 0.02, "LAK, whole hole": 0.11}}, "run_times": ["r²SCAN ground state, with core levels and field gradients, in VASP, 2 runs (167 to 168 atoms): 711 to 753 s each on 16 vCPUs (AMD EPYC).", "r²SCAN single point with a core hole, and its absorption at that density, in VASP, 2 runs (167 to 168 atoms): 1,875 to 2,415 s each on 16 vCPUs (Intel Xeon).", "r²SCAN single point with half a core hole, and its absorption at that density, in VASP, 2 runs (167 to 168 atoms): 2,121 to 2,350 s each on 16 vCPUs (AMD EPYC, Intel Xeon).", "LAK single point with a core hole, and its absorption at that density, in VASP, 2 runs (167 to 168 atoms): 1,938 to 3,773 s each on 16 vCPUs (AMD EPYC, Intel Xeon).", "LAK ground state, with core levels and field gradients, in VASP, 2 runs (167 to 168 atoms): 721 to 877 s each on 16 vCPUs (AMD EPYC, Intel Xeon)."]}